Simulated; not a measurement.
{"molecule": "Si(OH)2(OEt)2", "what": "The cross section and rate for the ionisation of diethoxydihydroxysilane by electrons, with its polarisability, in the gas", "formula": "C4H12O4Si", "ligands": {"OH": "hydroxo", "OEt": "ethoxo"}, "about": "Each species is calculated as one molecule in vacuum, in its lowest form found. Molecules are chosen to fill series, and some have never been made.", "series": ["The ions of Si(OEt)2X2, in the gas", "The ions of Si(OH)2X2, in the gas", "The ions of Si(OH)ₙ(OEt)2, in the gas", "The ions of Si(OH)₄₋ₙ(OEt)ₙ, in the gas", "The ions of Si(OH)2(OEt)ₙ, in the gas"], "method": {"structure": "The lowest form found of the neutral, a singlet, from starts that the learned potential OrbMol-v2 proposed. It was relaxed in ωB97X-D3(BJ), in PySCF.", "cross_section": "The binary-encounter-Bethe (BEB) model of Kim and Rudd (Phys. Rev. A 50, 3954), a formula with no fitted constant, on the binding and kinetic energies of Hartree–Fock orbitals from PySCF 2.15.1. Those are in def2-TZVP. The level with the largest share (97%) of the orbital that ωB97X-D3(BJ)'s ion lacks is moved to ωB97M-V's vertical ionisation energy, as is any that lies above that, and the others keep Hartree–Fock's energies, which are often too deep. The rates depend strongly on those levels, so they're rougher than the peak. It's the total over all the ions that a collision gives, but leaves out excitation followed by autoionisation. Orbitals of like energies are listed together. Atoms beyond Ne have that basis uncontracted, and SBKJC core potentials, after Huo and Kim (Chem. Phys. Lett. 319, 576). Ionisation from those cores is left out.", "on_G₀W₀'s_levels": "The same sum, on ωB97X-D3(BJ)'s orbitals in that basis, with their binding energies from PySCF's G₀W₀ (density-fitted, by analytic continuation), and with no level moved. Each estimates a band of the photoelectron spectrum, without spin–orbit coupling, though beyond about 20 eV a real band often breaks up into satellites. Levels that DFT puts deeper than 40 eV only keep DFT's energies, and are marked so. A level's make-up is Löwdin's, in the free atoms' orbitals.", "dipole_and_polarisability": "ωB97M-V without its VV10 term, in PySCF, with all electrons in x2c-TZVPPall and diffuse functions. The polarisability is the electronic part alone, from the dipole in small static fields."}, "checks_against_measurements": ["On 13 measured peak cross sections of main-group molecules (etchants, CO2 and halides of Si, Ga, Ge and Sn), BEB on Hartree–Fock's levels is off by a mean of 1.54 Å² (20.6%), and it misses the limits that were set beforehand (20% in values, 50% in their differences, and 85% of those with the right sign). Its mean signed error is -9.8%, and its largest is 3.71 Å². Its differences between related molecules are 38% off, and 10 of the 11 that are clearly not zero have the right sign. On those 13, BEB on G₀W₀'s levels is off by 22.7%, and misses the limits too. On 7 more (alcohols, oxides of nitrogen and C2H2), which are too few to judge, the two are off by 12.5% and 20.6%, or 16.1% and 19.5% with a rough value for SiMe4.", "The rates, and the cross sections away from the peak, aren't checked.", "On 240 measured photoelectron bands up to 20 eV, of 50 small closed-shell molecules with no metal (matched in order), G₀W₀ is off by a mean of 0.24 eV (1.6%) and at most 1.0 eV, which passes the limit of 3% that was set beforehand. On 58 measured first bands of closed shells, many with heavy atoms, G₀W₀ is off by a mean of 0.15 eV (1.3%) and at most 0.5 eV, which passes the limit of 3% that was set beforehand. Radicals' aren't checked.", "On 16 measured polarisabilities (of hydrides, halides, three metallocenes and OsO4), ωB97M-V is off by a mean of 0.31 Å³ (3.6%), which passes the limit of 6% that was set beforehand, as do its trends. It had no case like this one, so this counts as unchecked."], "vertical_ionisation_energy_eV": {"ωB97M-V": 10.41, "PBE0-D3(BJ)": 9.93, "r²SCAN-D4": 9.51, "B2GP-PLYP-D3(BJ)": 10.31, "CCSD(T)": 10.61}, "Hartree–Fock_orbitals_[binding_eV,kinetic_eV,electrons]": [[12.1, 54.4, 2, "moved to the ionisation energy"], [12.3, 50.1, 2], [12.6, 44.2, 4], [14.0, 50.3, 4], [14.3, 41.1, 4], [14.6, 39.2, 2], [14.9, 40.2, 2], [15.1, 56.8, 2], [15.4, 49.8, 2], [15.9, 43.7, 2], [16.5, 42.9, 2], [17.3, 36.6, 4], [18.1, 39.6, 2], [18.6, 41.6, 2], [19.2, 48.6, 2], [20.5, 43.8, 2], [23.0, 38.8, 4], [27.4, 39.2, 4], [36.3, 71.6, 6], [37.5, 64.4, 2], [306.1, 436.0, 8], [559.2, 794.3, 8]], "BEB_cross_section_Å²": {"12 eV": 0.136, "15 eV": 1.05, "20 eV": 4.55, "30 eV": 10.8, "50 eV": 16.7, "70 eV": 18.5, "100 eV": 18.7, "200 eV": 15.6, "500 eV": 9.5, "1000 eV": 5.84}, "its_peak": {"eV": 87, "Å²": 18.8}, "BEB_rate_coefficient_for_Maxwellian_electrons_m³_per_s": {"kT = 2 eV": {"value": 1.7e-16, "with_the_methods'_highest_and_lowest_ionisation_energies": [1.6e-16, 2.2e-16]}, "kT = 3 eV": {"value": 1.9e-15, "with_the_methods'_highest_and_lowest_ionisation_energies": [1.8e-15, 2.1e-15]}, "kT = 5 eV": {"value": 1.6e-14, "with_the_methods'_highest_and_lowest_ionisation_energies": [1.6e-14, 1.7e-14]}, "kT = 10 eV": {"value": 1e-13, "with_the_methods'_highest_and_lowest_ionisation_energies": [1e-13, 1.1e-13]}}, "on_G₀W₀'s_levels": {"G₀W₀_levels_[binding_eV,kinetic_eV,electrons,make-up]": [[10.8, 59.6, 2, "73% O 2p"], [11.0, 57.1, 2, "69% O 2p"], [11.6, 49.6, 4, "50% O 2p, 24% H 1s"], [12.6, 56.3, 4, "82% O 2p"], [13.3, 45.7, 2, "44% O 2p, 30% C 2p"], [13.4, 40.6, 4, "38% C 2p, 34% O 2p"], [13.7, 50.9, 2, "61% O 2p"], [13.8, 36.2, 2, "42% C 2p, 28% H 1s"], [14.1, 42.6, 2, "45% O 2p, 28% C 2p"], [14.5, 41.1, 2, "54% C 2p, 30% O 2p"], [15.0, 40.6, 2, "46% C 2p, 35% O 2p"], [16.0, 34.8, 4, "49% C 2p, 24% O 2p"], [16.6, 39.4, 2, "38% O 2p, 37% C 2p"], [17.1, 41.4, 2, "44% O 2p, 30% C 2p"], [17.9, 49.4, 2, "70% O 2p"], [19.0, 44.1, 2, "55% O 2p"], [20.8, 40.1, 4, "30% C 2s, 28% H 1s"], [24.2, 40.6, 4, "52% C 2s, 26% H 1s"], [31.1, 72.0, 6, "70% O 2s"], [32.1, 63.6, 2, "64% O 2s"], [280.1, 435.5, 8, "99% C 1s", "DFT's"], [522.7, 793.8, 8, "100% O 1s", "DFT's"]], "BEB_cross_section_Å²": {"12 eV": 0.221, "15 eV": 1.84, "20 eV": 6.2, "30 eV": 13.2, "50 eV": 19.5, "70 eV": 21.3, "100 eV": 21.3, "200 eV": 17.5, "500 eV": 10.6, "1000 eV": 6.47}, "its_peak": {"eV": 83, "Å²": 21.5}, "BEB_rate_coefficient_for_Maxwellian_electrons_m³_per_s": {"kT = 2 eV": 2.6e-16, "kT = 3 eV": 2.7e-15, "kT = 5 eV": 2.2e-14, "kT = 10 eV": 1.3e-13}, "agreement": "Its first level, at 10.78 eV, is 4% above ωB97M-V's vertical ionisation energy. Its peak is 14% above that on Hartree–Fock's levels, and its rate at kT = 3 eV is 44% above theirs."}, "in_ωB97M-V": {"dipole_moment_D": 0.35, "mean_polarisability_Å³": 13.1}, "atoms_in_ωB97X-D3(BJ)_Å": "Si 0.000 0.000 0.000; O -0.711 -0.408 1.420; H -0.180 -0.278 2.211; O 0.939 1.300 0.337; H 1.635 1.494 -0.298; C -3.520 -0.044 -0.444; C -2.409 0.947 -0.747; O -1.197 0.266 -1.069; H -3.264 -0.645 0.442; H -4.466 0.486 -0.245; H -3.674 -0.722 -1.298; H -2.670 1.571 -1.618; H -2.253 1.625 0.110; C -0.392 -3.172 -0.659; C 0.495 -2.222 -1.448; O 0.966 -1.133 -0.656; H -1.310 -2.666 -0.320; H 0.137 -3.554 0.227; H -0.686 -4.028 -1.288; H 1.390 -2.748 -1.817; H -0.049 -1.827 -2.323", "run_times": ["ωB97X-D3(BJ) relaxations of a neutral species, with its vibrations, and its single points in four functionals and with spin–orbit coupling, and its ions at that structure, its Hartree–Fock orbitals and its dipole in small fields, in PySCF (21 atoms): 960 s on 8 vCPUs (AMD EPYC).", "ωB97X-D3(BJ) single points of a neutral and its cation, with the neutral's Hartree–Fock orbitals and G0W0 levels, in PySCF (21 atoms): 255 s on 8 vCPUs (Intel Xeon)."]}